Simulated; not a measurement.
{"formula": "Cr3FeRh4", "space_group": "I4/mmm", "property": "magnetocrystalline anisotropy and orbital moments", "method": {"name": "r²SCAN with spin–orbit coupling, in the projected form, by second variation, summed by tetrahedra", "program": "dft", "known_error": "On 20 ferromagnetic metals in our tests, given their measured structures and orders, it had the measured easy direction for 16 and the anisotropy constant within a factor of two for 10, but another order can reverse its sign. r²SCAN has no unique form for spins that can tilt. On 60 random magnets with small cells, in the DFT code but with smearing, older PAW data and coarser k-meshes, the spin–orbit part in its multicollinear form, which we trust less, differed from the projected form's by a median of 21%, and had the other sign for 6. In the projected form, second variation came within 10% of self-consistent runs for 56 of the 58 of those that had both."}, "notes": ["The anisotropy is for 0 K, and includes the dipolar energy. We haven't tested the orbital moments against measurements.", "The remaining notes are on the crystal's structure and ground state.", "r²SCAN can give a metal moments that are too large, or that the real one lacks, and can choose the wrong order.", "r²SCAN's large moments on Cr made several metals' volumes over 5% too large in our tests."], "structure": {"cell": {"a": 3.842, "c": 14.54}, "sites": [["Cr", "2a", 0, 0, 0], ["Cr", "4e", 0, 0, 0.2519], ["Fe", "2b", 0, 0, 0.5], ["Rh", "8g", 0, 0.5, 0.1231]], "relaxed_in": "r²SCAN", "starting_structure": "a calculated one from the Alexandria database"}, "values": {"anisotropy_constant_MJ_per_m3": -1.4, "anisotropy_energy_meV_per_magnetic_atom": -0.23, "easy_plane_at_right_angles_to": "c", "direction_is_clear_of_the_k_point_error": true, "orbital_moments_μB": {"spins along c": {"Cr1": 0.001, "Cr2": -0.003, "Fe": 0.051, "Rh": 0.016}, "spins along a": {"Cr1": 0.006, "Cr2": 0.01, "Fe": 0.053, "Rh": 0.015}}}, "ground_state": {"method": "r²SCAN", "program": "dft", "energy_above_hull_meV_per_atom": null, "magnetic_order": "antiferromagnetic"}, "notes_on_the_results": {"notes": ["In the calculated order, spins are opposed in all of the Cr1–Fe pairs at 2.72 Å and in all of the Cr2–Cr2 pairs at 2.72 Å. An element's sites are numbered as they come in the structure. The real crystal's pattern can be another.", "Spin–orbit coupling is added to the collinear state by second variation. In r²SCAN the spin moments within atomic spheres are Cr1 ±2.86, Cr2 ±2.84, Fe ±3.21, Rh ±0.19 μB. The magnetic atoms are taken to be those of Cr1, Cr2 and Fe.", "The spins lie in the plane at right angles to c. Along c they cost 0.234 meV per magnetic atom more, so K = −1.40 MJ/m³, to within about 0.04 from the k-points and how they are summed.", "In meV per magnetic atom, the energy along a less that along c is made of −0.309 from spin–orbit coupling in second variation with smearing, +0.014 from removing the smearing and +0.061 from the dipolar fields between the atoms (without a sample's shape). Half the change in each element's spin–orbit energy is Cr +0.050, Fe −0.027, Rh −0.328. That splits what two elements cause together equally between them, and would add up to the first part if second order were exact.", "Orbital moments are means over a site's atoms, projected on orthogonalised (Löwdin) atomic orbitals, in second variation, and positive where parallel to the atom's spin.", "The dipolar part is summed over the spin density of the run without spin–orbit coupling. It leaves out each atom's field on itself, taking an atom to be all the points that lie nearest to it.", "In its projected form, r²SCAN sees the spin density only along the direction that is being tested, so a tilt of the spins away from that direction has no exchange field.", "The finest k-mesh has 1,600 points. The directions' energies are summed on it by tetrahedra, which have no smearing but converge more slowly with the k-mesh. The density, the spin and orbital moments and the elements' shares have a Gaussian smearing of 0.1 eV. The PAW data and the cutoff, of 561 eV, are the defaults of the DFT code.", "The remaining notes are on the crystal's structure and ground state.", "The energy above the hull isn't given."]}, "run_times": {"this_property": ["r²SCAN single point (16 atoms, 200 k-points, spin-polarised): 24 s on 8 vCPUs (Intel Xeon).", "NumPy and SciPy, dipolar sum over the spin density: 6 s on 8 vCPUs (Intel Xeon).", "r²SCAN single point with force-theorem magnetic anisotropy, continued from the converged state (16 atoms, 200 k-points, 1,600-point k-mesh for the non-self-consistent bands, spin-polarised): 5.6 min on 8 vCPUs (Intel Xeon).", "Together these used 49 vCPU-minutes."]}}